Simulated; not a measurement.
{"formula": "KLiSO4", "space_group": "P31c", "property": "electric field gradients and quadrupole couplings", "method": {"name": "r²SCAN", "program": "dft", "known_error": "In our tests on 74 crystals, 83 quadrupole couplings of various elements lay typically 10% from the measured ones, and within 25% four times in five, though small ones can be far off."}, "notes": ["The gradients are for atoms at rest. Vzz is the tensor's principal value of largest size. A coupling is the size of eQVzz/h, for the isotope's tabulated quadrupole moment Q (Stone, IAEA, INDC(NDS)-0833, 2021). A site's number counts its element's sites in the structure's order.", "The remaining notes are on the crystal's structure and ground state.", "The gap in r²SCAN is typically 20 to 30% too narrow, by our tests."], "structure": {"cell": {"a": 5.11, "c": 8.706}, "sites": [["K", "2a", 0, 0, 0], ["Li", "2b", "1/3", "2/3", 0.1872], ["S", "2b", "1/3", "2/3", 0.7984], ["O", "2b", "1/3", "2/3", 0.9685], ["O", "6c", 0.0575, 0.3945, 0.7432]], "relaxed_in": "r²SCAN", "starting_structure": "a calculated one from the Materials Project"}, "values": {"sites": {"K": {"Vzz_1e21_V_per_m2": -1.5, "asymmetry": 0.0, "isotope": "39K", "quadrupole_coupling_size_MHz": 2.19, "highest_NQR_line_MHz": 1.1}, "Li": {"Vzz_1e21_V_per_m2": 0.053, "asymmetry": 0.0, "Vzz_axis": "along c (towards a neighbouring O)", "isotope": "7Li", "quadrupole_coupling_size_MHz": 0.051, "highest_NQR_line_MHz": 0.025}, "S": {"Vzz_1e21_V_per_m2": 0.34, "asymmetry": 0.0, "isotope": "33S", "quadrupole_coupling_size_MHz": 0.563, "highest_NQR_line_MHz": 0.282}, "O1": {"Vzz_1e21_V_per_m2": 13.4, "asymmetry": 0.0, "isotope": "17O", "quadrupole_coupling_size_MHz": 8.27, "highest_NQR_line_MHz": 2.48}, "O2": {"Vzz_1e21_V_per_m2": 13.5, "asymmetry": 0.02, "isotope": "17O", "quadrupole_coupling_size_MHz": 8.36, "highest_NQR_line_MHz": 2.51}}}, "ground_state": {"method": "r²SCAN", "program": "dft", "energy_above_hull_meV_per_atom": 0, "magnetic_order": "none"}, "run_times": {"this_property": ["r²SCAN single point with electric field gradients (14 atoms, 320 k-points): 10 s on 4 vCPUs (AMD EPYC)."]}}